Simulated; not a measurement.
{"formula": "Ba4SrAu4", "space_group": "C2/m", "property": "orbital make-up of the electronic states", "method": {"name": "r²SCAN, with Löwdin's projections of the states", "program": "our DFT code", "known_error": "In our tests on 61 crystals, our DFT code and VASP agreed within 0.05 eV on a centre and 1 point on a share nine times in ten, but another choice of orbitals often changes a share by 10 to 60% of itself, and typically moves a centre by 0.1 eV, or by 0.3 for an early metal's d and 0.7 for a metal's p."}, "notes": ["Our DFT code projects the states on free atoms' orbitals, made orthogonal by Löwdin's method, and our own script averages over energy, so counts and shares are approximate.", "A shell's centre is the mean energy of the middle 80% of its filled states, over all its element's atoms, and its marks are the means around their 10% and 90% points. Its count includes its share of the bonds, so a formally empty shell has one too.", "Energies are from the Fermi level, and states are counted down to −12 eV, or −17 for Ba 5p. A shell may have gaps between its marks, so its centre is a mean and needn't be a level. Weight in a distant band can pull a mark far out, and the centre too.", "Densities of states are of both spins, and are converged to about 5%, except beside narrow peaks and in dips. Those at the Fermi level are averaged over about 0.1 eV, so beside a steep edge they take in its tail.", "The rest of the states lies in shells that aren't named, such as most elements' outer s, or in no orbital, as between the atoms. Most metals' empty p shells aren't projected on, so their neighbours' counts and shares take in part of that weight.", "The empty d shells of Ba and Sr are projected on for the shares, and not for the counts.", "The d shells of Ba and Sr are wide enough to take in part of the neighbours' states, so their weight at the Fermi level can be too high.", "These states are calculated without spin–orbit coupling, which would split Au 5d and Ba 5p."], "structure": {"cell": {"a": 15.488, "b": 4.685, "c": 11.437, "beta": 119.89}, "sites": [["Ba", "4i", 0.2013, 0, 0.8094], ["Ba", "4i", 0.3917, 0, 0.6078], ["Sr", "2a", 0, 0, 0], ["Au", "4i", 0.2024, 0, 0.2935], ["Au", "4i", 0.4066, 0, 0.0989]], "relaxed_in": "r²SCAN", "starting_structure": "a calculated one from the Alexandria database"}, "values": {"filled_shells": {"Ba 5p": {"electrons_per_atom": 6.0, "centre_eV": -14.41, "lower_mark_eV": -14.6, "upper_mark_eV": -14.3}, "Au 5d": {"electrons_per_atom": 9.9, "centre_eV": -4.77, "lower_mark_eV": -5.0, "upper_mark_eV": -4.6}}, "states_at_the_fermi_level_per_eV_per_atom": 0.69, "mean_states_per_eV_per_atom_in_ranges_from_the_fermi_level": {"−1.5 to 0 eV": 0.44, "−0.3 to 0 eV": 0.64, "0 to 0.3 eV": 0.7, "0 to 1.5 eV": 1.2}, "shares_at_the_fermi_level_percent": {"Ba 5d": 51, "Sr 4d": 8, "Au 5d": 2, "the rest": 39}, "states_at_the_fermi_level_per_eV_per_atom_of_its_element": {"Ba 5d": 0.79, "Sr 4d": 0.51, "Au 5d": 0.023}}, "ground_state": {"method": "r²SCAN", "program": "our DFT code", "energy_above_hull_meV_per_atom": 36, "magnetic_order": "none"}, "notes_on_the_results": {"notes": ["Within 1.5 eV of the Fermi level the density of states, per eV and atom and averaged over about 0.1 eV, is highest (1.75) at +1.15 eV. Unaveraged, it is under 0.002, as in a gap or a very light band, from about −3.37 to −1.42 eV."]}, "run_times": {"this_property": ["Our DFT code, r²SCAN single point with density of states, 2 runs (9 atoms, 8×8×8 k-mesh, 15×15×15 k-mesh for the density of states): 1.8 to 2.5 min each on 16 vCPUs (AMD EPYC).", "Of these, the runs added for the analysis of the shells (methods run: r²SCAN) used 39 vCPU-minutes.", "Of these, the runs added for the analysis of the Fermi level (methods run: r²SCAN) used 29 vCPU-minutes.", "A calculation may also rest on runs that weren't added for it."]}}